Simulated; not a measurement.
{"formula": "NbIrPd", "space_group": "Cmcm", "property": "optical response and colour of a metal", "method": {"name": "r²SCAN", "program": "dft", "known_error": "In our tests on 21 metals, its reflectance near 633 nm missed the measured one by 4 percentage points in the median, but by 19 to 28 in copper, TiN and AuAl₂, and in an earlier test by 38 in VN."}, "notes": ["The spectrum is that of independent particles, without local fields or spin–orbit coupling. The free electrons' damping isn't calculated, but taken as 0.1 eV. The transitions between bands are smeared by 0.1 eV, and their lifetimes, which would smooth peaks and dips, are left out.", "A reflectance is a flat surface's at normal incidence, and the colour is that of its mirror reflection in daylight. They and ε are means over polarisations. The film is free-standing and has that mean ε, and the sunlight is AM1.5G. The sphere is far smaller than the wavelength, and a value for a range is a mean over photon energy. The dip is the lowest clear local minimum from 390 to 750 nm, and its place is only rough.", "The lowest plasmon is taken as the first energy at which ε₁ rises through zero with an ε₂ under 2, or under 5 if that zero is sharp. The strongest peak of energy loss can lie far higher. Over 8 eV ε₁ often grazes zero, so the plasmon can be many eV wide, and another zero could have counted. Its energy hasn't been tested against measurement."], "caution": "The crystal's structure or ground state is in some doubt; see the notes after the results.", "values": {"unscreened_plasma_energy_of_free_electrons_eV": 4.45, "least_unscreened_plasma_energy_over_polarisations_eV": 2.86, "polarisation_of_plasmon_and_onset": "along a", "lowest_plasmon_eV": 13.1, "interband_onset_eV": null, "reflectance_percent": {"450 nm": 60, "550 nm": 55, "633 nm": 56, "650 nm": 56}, "permittivity_at_633_nm": {"ε1": 13, "ε2": 30}, "dip_in_reflectance": {"wavelength_nm": 720, "reflectance_percent": 54}, "interband_ε2": {"0.5 eV": 27, "0.75 eV": 33, "1 eV": 40, "1.25 eV": 37, "1.5 eV": 28, "2 eV": 30, "3 eV": 31, "5 eV": 12}, "colour_CIELAB": {"L*": 80, "a*": 1, "b*": -4, "C*": 4}, "sunlight_absorbed_by_an_opaque_piece_percent": 41, "daylight_through_a_10_nm_film_percent": 14, "width_of_hyperbolic_range_eV": 0.0, "absorption_of_a_small_sphere_in_water_um2_per_um3": {"400 to 700 nm": 7.2, "700 to 1350 nm": 3.6}, "mean_interband_ε2_from_800_to_2500_nm": 34}, "structure": {"cell": {"a": 3.547, "b": 12.941, "c": 4.079}, "sites": [["Nb", "4c", 0, 0.095, 0.25], ["Ir", "4c", 0, 0.428, 0.25], ["Pd", "4c", 0, 0.7562, 0.25]], "relaxed_in": "r²SCAN", "starting_structure": "a calculated one from the Alexandria database"}, "ground_state": {"method": "r²SCAN", "program": "dft", "energy_above_hull_meV_per_atom": 72, "magnetic_order": "none"}, "notes_on_the_results": {"notes": ["The free electrons' plasma energy is 4.45 eV (5.6 along a, 2.9 along b and 4.5 along c). The plasmon is given for light polarised along a, where the crystal conducts best. That polarisation's ε₁ first rises through zero at 0.81 eV, but with an ε₂ of 36 that is too damped to count as a plasmon. The lowest zero that is sharp, or has little loss, is the plasmon at 13.10 eV.", "Up to 8 eV, the mean ε₂ of the transitions between bands has local peaks of 39 at 1.0 eV and 34 at 2.7 eV. For light polarised along a, the ε₂ of the transitions between bands is already over 1 at 0.3 eV, the lowest energy that is looked at, so no onset is given. A clear window, in which it stays under 1 just above the plasmon, is looked for only where the plasmon lies under 5 eV.", "At 633 nm, depending on the polarisation, it reflects 55% along a, 55% along b and 58% along c, a contrast of 4 points by the unrounded values.", "The absorption of a small sphere of it in water has no strong, clear peak between 0.5 and 5 eV, but rises to 41 μm² per μm³ by 5 eV. The sphere's plasmon needs ε₁ near −3.5 and a small ε₂.", "From 0.44 eV to 0.81 eV, ε₁ is negative for one polarisation and positive for another, and that is the widest of several such stretches. But to count as hyperbolic it has to be larger in size than ε₂ in both, and no such range is 0.05 eV wide. Within that stretch it comes nearest at 0.68 eV, where ε is −18 + 36i along a, 20 + 44i along b and 14 + 29i along c.", "The remaining notes are on the crystal's structure and ground state.", "Started from a learned potential's guess instead, DFT relaxes the crystal into another form, with space group Cmcm and 15.51 Å³ per atom, which is 41 meV per atom lower, and which the energy above the hull doesn't count."]}, "run_times": {"this_property": ["r²SCAN single point with independent-particle optics (6 atoms, 672 k-points, 336-point k-mesh for the optics, 109 bands, k·p interpolation between the k-points): 3.2 min on 4 vCPUs (Intel Xeon)."]}}